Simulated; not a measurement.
{"formula": "HfAgB", "space_group": "Cmcm", "property": "Bader charges", "method": {"name": "r²SCAN, with Bader's analysis of the density", "program": "our DFT code", "known_error": "In our tests on over 100 crystals, our DFT code's and VASP's mean charges of an element differed by 0.01 e in the median, and by about 0.3 e at most, in perchlorates, where our DFT code's match a calculation with all the electrons."}, "notes": ["A Bader charge is not an oxidation state: in a salt it's usually smaller, and in an alloy it also counts how the atoms share the space.", "Our own script averages the atoms' charges, and gives any maximum of the density on a bond between two like atoms of a non-metal or metalloid to those atoms.", "Electrons between the atoms, as in an electride, count as an atom's unless the density has a maximum there.", "The values leave out spin–orbit coupling."], "values": {"mean_charges_e": {"Hf": 1.64, "Ag": -0.52, "B": -1.12}, "mean_basin_volumes_Å3": {"Hf": 12.9, "Ag": 18.5, "B": 10.6}}, "structure": {"cell": {"a": 3.544, "b": 14.912, "c": 3.181}, "sites": [["Hf", "4c", 0, 0.087, 0.25], ["Ag", "4c", 0, 0.298, 0.25], ["B", "4c", 0, 0.4711, 0.25]], "relaxed_in": "r²SCAN", "starting_structure": "a calculated one from the Alexandria database"}, "ground_state": {"method": "r²SCAN", "program": "our DFT code", "energy_above_hull_meV_per_atom": 44, "magnetic_order": "none"}, "run_times": {"this_property": ["Our DFT code, r²SCAN single point with Bader charges (6 atoms, 1,024 k-points): 41 s on 4 vCPUs (Intel Xeon)."]}}